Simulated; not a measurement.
{"formula": "Ba2InGe2", "space_group": "C2/m", "property": "optical response and colour of a metal", "method": {"name": "r²SCAN", "program": "dft", "known_error": "In our tests on 21 metals, its reflectance near 633 nm missed the measured one by 4 percentage points in the median, but by 19 to 28 in copper, TiN and AuAl₂, and in an earlier test by 38 in VN."}, "notes": ["The spectrum is that of independent particles, without local fields or spin–orbit coupling. The free electrons' damping isn't calculated, but taken as 0.1 eV. The transitions between bands are smeared by 0.1 eV, and their lifetimes, which would smooth peaks and dips, are left out.", "A reflectance is a flat surface's at normal incidence, and the colour is that of its mirror reflection in daylight. They and ε are means over polarisations. The film is free-standing and has that mean ε, and the sunlight is AM1.5G. The sphere is far smaller than the wavelength, and a value for a range is a mean over photon energy.", "The lowest plasmon is taken as the first energy at which ε₁ rises through zero with an ε₂ under 2, or under 5 if that zero is sharp. The strongest peak of energy loss can lie far higher. Over 8 eV ε₁ often grazes zero, so the plasmon can be many eV wide, and another zero could have counted. Its energy hasn't been tested against measurement."], "structure": {"cell": {"a": 12.838, "b": 4.816, "c": 11.766, "beta": 117.47}, "sites": [["Ba", "4i", 0.1198, 0, 0.4282], ["Ba", "4i", 0.2705, 0, 0.8449], ["In", "4i", 0.4815, 0, 0.2042], ["Ge", "4i", 0.0557, 0, 0.9365], ["Ge", "4i", 0.4048, 0, 0.3899]], "relaxed_in": "r²SCAN", "starting_structure": "a calculated one from the Alexandria database"}, "values": {"unscreened_plasma_energy_of_free_electrons_eV": 1.98, "least_unscreened_plasma_energy_over_polarisations_eV": 1.84, "polarisation_of_plasmon_and_onset": "in the direction in which the crystal conducts best", "lowest_plasmon_eV": 10.64, "interband_onset_eV": null, "reflectance_percent": {"450 nm": 43, "550 nm": 44, "633 nm": 41, "650 nm": 41}, "permittivity_at_633_nm": {"ε1": 8.5, "ε2": 14}, "interband_ε2": {"0.5 eV": 32, "0.75 eV": 15, "1 eV": 10, "1.25 eV": 12, "1.5 eV": 11, "2 eV": 14, "3 eV": 14, "5 eV": 6.2}, "colour_CIELAB": {"L*": 71, "a*": -1, "b*": -1, "C*": 2}, "sunlight_absorbed_by_an_opaque_piece_percent": 57, "daylight_through_a_10_nm_film_percent": 30, "width_of_hyperbolic_range_eV": 0.0, "absorption_of_a_small_sphere_in_water_um2_per_um3": {"400 to 700 nm": 13, "700 to 1350 nm": 5.9}, "mean_interband_ε2_from_800_to_2500_nm": 14}, "ground_state": {"method": "r²SCAN", "program": "dft", "energy_above_hull_meV_per_atom": 74, "magnetic_order": "none"}, "notes_on_the_results": {"notes": ["The free electrons' plasma energy is 1.98 eV (2.1 at 14° from c, 2.0 along b and 1.8 at 14° from a). The plasmon is given for light polarised in the direction in which the crystal conducts best. That polarisation's ε₁ first rises through zero at 0.85 eV, but with an ε₂ of 16 that is too damped to count as a plasmon. The lowest zero that is sharp, or has little loss, is the plasmon at 10.64 eV.", "Up to 8 eV, the mean ε₂ of the transitions between bands has a local peak of 15 at 2.2 eV. For light polarised in the direction in which the crystal conducts best, the ε₂ of the transitions between bands is already over 1 at 0.3 eV, the lowest energy that is looked at, so no onset is given. A clear window, in which it stays under 1 just above the plasmon, is looked for only where the plasmon lies under 5 eV.", "At 633 nm, by axis, ε is 7.2 + 9.3i at 44° from a, 9.0 + 15i along b and 9.5 + 16i at 16° from c. Depending on the polarisation, the reflectance runs from 35 to 45%, a contrast of 11 points by the unrounded values.", "The absorption of a small sphere of it in water has no strong, clear peak between 0.5 and 5 eV, but rises to 86 μm² per μm³ by 5 eV. The sphere's plasmon needs ε₁ near −3.5 and a small ε₂.", "From 2.89 eV to 4.35 eV, ε₁ is negative for one polarisation and positive for another, and that is the widest of several such stretches. But to count as hyperbolic it has to be larger in size than ε₂ in both, and no such range is 0.05 eV wide. Within that stretch it comes nearest at 3.88 eV, where ε is −3.7 + 10i along b and 2.4 + 9.2i at 41° from a."]}, "run_times": {"this_property": ["r²SCAN single point with independent-particle optics (10 atoms, 200 k-points, 100-point k-mesh for the optics, 169 bands, k·p interpolation between the k-points): 46 s on 16 vCPUs (AMD EPYC)."]}}